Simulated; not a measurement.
{"formula": "CsSrF3", "space_group": "Pm-3m", "property": "orbital make-up of the electronic states", "method": {"name": "r²SCAN, with Löwdin's projections of the states", "program": "our DFT code", "known_error": "In our tests on 61 crystals, our DFT code and VASP agreed within 0.05 eV on a centre and 1 point on a share nine times in ten, but another choice of orbitals often changes a share by 10 to 60% of itself, and typically moves a centre by 0.1 eV, or by 0.3 for an early metal's d and 0.7 for a metal's p."}, "notes": ["Our DFT code projects the states on free atoms' orbitals, made orthogonal by Löwdin's method, and our own script averages over energy, so counts and shares are approximate.", "A shell's centre is the mean energy of the middle 80% of its filled states, over all its element's atoms, and its marks are the means around their 10% and 90% points. Its count includes its share of the bonds, so a formally empty shell has one too.", "What a shell has below the lowest energy that is counted, as in the 2s bands of N, O and F, is left out, so its count can be short.", "Energies are from the valence-band top, and states are counted down to −12 eV, or −17 for Cs 5p. A shell may have gaps between its marks, so its centre is a mean and needn't be a level. Weight in a distant band can pull a mark far out, and the centre too.", "The shares of the highest filled and the lowest empty state are means over any states that are degenerate with them. Those within 0.3 eV can differ, since a flatter band nearby can outweigh that state.", "The empty d shell of Sr is projected on for the shares, and not for the counts.", "The empty d shell of Cs isn't projected on, so the other atoms' shares take in part of that weight.", "The d shell of Sr is wide enough to take in part of the neighbours' states, so its weight in the filled states can be too high.", "These states are calculated without spin–orbit coupling, which would split Cs 5p.", "The remaining notes are on the crystal's structure and ground state.", "The gap of a halide in r²SCAN is typically 25 to 35% too narrow, by our tests."], "caution": "Some of these results are doubtful; see the notes after them.", "structure": {"cell": {"a": 4.763}, "sites": [["Cs", "1a", 0, 0, 0], ["Sr", "1b", 0.5, 0.5, 0.5], ["F", "3c", 0, 0.5, 0.5]], "relaxed_in": "r²SCAN", "starting_structure": "a calculated one from the Materials Project"}, "values": {"filled_shells": {"Cs 5p": {"electrons_per_atom": 5.9, "centre_eV": -4.83, "lower_mark_eV": -5.0, "upper_mark_eV": -4.7}, "F 2p": {"electrons_per_atom": 5.8, "centre_eV": -0.46, "lower_mark_eV": -1.0, "upper_mark_eV": -0.1}}, "shares_within_0.3_eV_of_the_valence_band_top_percent": {"F 2p": 97, "the rest": 3}, "shares_within_0.3_eV_of_the_conduction_band_bottom_percent": {"F 2p": 1, "the rest": 99}, "shares_of_the_highest_filled_state_percent": {"F 2p": 96, "the rest": 4}, "shares_of_the_lowest_empty_state_percent": {"the rest": 100}}, "ground_state": {"method": "r²SCAN", "program": "our DFT code", "energy_above_hull_meV_per_atom": 18, "magnetic_order": "none"}, "notes_on_the_results": {"notes": ["The highest energy at which Cs 5p holds most of the states is −4.64 eV, and the next band begins 3.40 eV above that.", "The rest of the states lies in shells that aren't named, such as most elements' outer s, or in no orbital, as between the atoms. At the conduction-band bottom it is so large that the named shells are a poor description. Most metals' empty p shells aren't projected on, so their neighbours' counts and shares take in part of that weight."]}, "run_times": {"this_property": ["Our DFT code, r²SCAN single point with density of states, 2 runs (5 atoms, 6×6×6 k-mesh, 12×12×12 k-mesh for the density of states): 8 to 9 s each on 4 vCPUs (AMD EPYC).", "Of these, the runs added for the analysis of the shells (methods run: r²SCAN) used 32 vCPU-seconds.", "Of these, the runs added for the analysis of the band edges (methods run: r²SCAN) used 36 vCPU-seconds.", "A calculation may also rest on runs that weren't added for it."]}}